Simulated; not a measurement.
{"material": "amorphous SiO₂/largely crystalline HfO₂ with an oxide layer of Nb, at 10.9×10¹⁴ cations/cm²", "family": "thinner and thicker dipole layers between amorphous silica and largely crystalline hafnia", "design": {"dopant": "Nb", "codopant": null, "share": 50, "cations": 12}, "added_cations_1e14_per_cm2": {"Nb": 10.88}, "method": "Learned potentials made this structure. NEP89 quenched the two films, and PET-MAD relaxed them, and then, with every mass set to 25 u, melted the middle of the stack at 5000 K, held it at 3200 K for 4.5 ps, cooled it to 1400 K in 9 ps and then to 100 K, and relaxed it. r²SCAN at 500 eV (PAW, Γ point, dipole correction) then relaxed it for up to 12 steps, towards 0.12 eV/Å. Atoms tagged 0 stayed where the potentials put them, and those tagged 2 moved as one body. The undoped stacks' and crystalline oxides' values were calculated beforehand in the DFT code, with the same PAW files. A threshold shift is the vacuum step of a blank, which is the same stack with a layer of HfO₂, less this stack's. The blank's layer has as many cations as this one. What HSE06 adds to the blank is taken from a blank with eight. No cell was tested for whether bonds still join the silica to the hafnia.", "check_against_measurements": "At this dose the method failed its check. With La, Al and Y, mean shifts from the blank were 0.37 V off, where predicting no shift gives 0.29, though the three came out in the measured order. From the stack with no layer, which wasn't the check's zero, they were 0.20 V off. The measured values were interpolated or scaled from other doses, and the other elements and quantities are unchecked at this one. No measured shift was compared for Nb.", "limits": "There is no silicon channel, gate metal or fixed charge, and the layer was put at the interface by hand. The potentials have no explicit long-range electrostatics. PET-MAD's energies favour large dipoles more than r²SCAN's do, so it probably exaggerates differences between layers. The slab's free faces can set its gap. The melt's height is fixed by an assumed volume for each oxide, which the added thickness mostly repeats.", "note": "This is one small glass. Its step scatters from glass to glass by 0.6 to 1.2 V, depending on the layer, so only the mean of many is a prediction. A state's shares are as the DFT code divides it among the atoms, and another division would give other shares.", "zero_of_the_shifts": "The blank only adds HfO₂ to HfO₂, which should shift nothing, yet its vacuum step lies 0.41 ± 0.05 V from that of the stack with no layer, for an unknown cause. So the zero of these shifts is unsure by about that much, and those from the blank were mostly more negative than the measured ones.", "threshold_shift_of_all_cells_V": {"mean": -0.447, "standard_error": 0.063, "cells": 127, "mean_from_the_stack_with_no_layer": -0.03}, "r2SCAN": {"vacuum_step_hafnia_less_silica_eV": -2.184, "slab_gap_eV": 3.241, "highest_filled_state_shares": {"Si": 0.02, "O": 0.96, "Hf": 0.0, "Nb": 0.01}, "lowest_empty_state_shares": {"Si": 0.0, "O": 0.33, "Hf": 0.05, "Nb": 0.61}, "threshold_shift_V": 0.73, "largest_force_left_eV_per_angstrom": 0.091, "dopants": {"Nb": {"effective_coordination_number": 4.88, "oxygen_bond_angstrom": 1.933, "share_of_its_oxygens_on_Si": 0.25, "share_of_its_oxygens_on_Hf": 0.52}}, "Si_O_Si_bridges": 41, "oxygens_on_one_Si": 14, "O_O_bonds": 0}, "structure_from_the_learned_potentials": {"cell_angstrom": [10.5, 10.5, 31.0], "elements": "Si O O O O Si O Si O O O O O O O O Si O O O O Si Si O Si Si Si Si O O O O O O O O O Si O O O Si Si O O O Si O Si Si Si Si O O Si O O O O O O O Si Si O O Si Si O Si O O O O O O O Hf O O O O O O Hf Hf Hf Hf Hf Hf Hf O O Hf Hf Hf Hf Hf Hf Hf Hf Hf Hf O O O O O Hf O O O Hf O O Hf O O O O O O O O O O O O O Hf O O Hf O O O O O Hf O O O O O O O O Nb O Nb O O O O Nb O Nb O O O O Nb O O O O Nb Nb O Nb Nb Nb O Nb O O O O O Nb O O O O O O", "tags": "000001100110010111111111100010001000000110111110011101001001010011111110221112121112121112222121111112212212211121221112221222122211222211122112111111111111111111111111111111111111111111", "positions_angstrom": [[9.438, 1.567, 7.171], [3.667, 6.087, 7.33], [10.252, 8.343, 5.551], [7.912, 2.169, 7.324], [0.241, 3.894, 8.452], [9.978, 9.374, 11.71], [3.804, 3.562, 9.904], [0.986, 3.529, 7.079], [6.335, 0.138, 7.086], [6.976, 5.854, 11.297], [5.815, 1.932, 8.98], [3.45, 8.221, 8.854], [4.907, 9.695, 5.194], [1.49, 2.383, 10.355], [9.073, 8.654, 8.05], [2.548, 4.184, 12.142], [9.906, 1.871, 14.222], [5.007, 0.359, 15.014], [1.485, 5.15, 10.054], [3.163, 2.105, 16.235], [2.97, 6.883, 12.587], [6.263, 7.042, 10.51], [5.086, 2.598, 10.263], [2.576, 9.377, 15.241], [10.414, 5.043, 9.51], [6.342, 1.71, 7.441], [2.511, 9.424, 8.264], [1.383, 8.343, 5.754], [0.416, 9.075, 13.011], [2.467, 2.821, 7.201], [5.47, 8.047, 7.134], [5.261, 2.635, 6.625], [8.151, 4.186, 12.858], [9.355, 0.16, 6.39], [1.267, 4.969, 6.405], [10.402, 2.577, 6.315], [9.43, 6.233, 8.791], [3.481, 10.419, 5.606], [10.253, 1.352, 8.565], [1.842, 10.396, 9.35], [5.373, 6.472, 9.277], [2.72, 5.62, 6.084], [2.228, 2.299, 14.886], [9.582, 4.369, 10.734], [6.228, 3.386, 11.1], [5.295, 7.846, 11.512], [2.324, 3.8, 10.581], [7.583, 8.795, 5.805], [6.082, 9.27, 6.27], [6.756, 4.504, 12.121], [4.179, 7.945, 12.693], [9.006, 7.727, 9.352], [2.229, 6.995, 5.32], [10.42, 0.295, 11.023], [9.071, 9.065, 6.461], [2.196, 9.582, 5.035], [8.985, 0.586, 13.995], [1.453, 8.596, 7.36], [3.56, 4.339, 5.418], [7.477, 7.882, 9.863], [3.37, 10.364, 7.246], [10.017, 8.223, 10.531], [4.518, 7.212, 8.143], [3.714, 2.834, 6.104], [8.427, 9.398, 12.206], [6.744, 8.998, 19.973], [7.739, 10.18, 13.46], [9.682, 4.16, 12.344], [3.724, 9.549, 12.564], [0.747, 1.021, 9.825], [6.479, 0.542, 12.862], [3.457, 1.497, 5.174], [0.238, 9.78, 23.938], [3.743, 2.006, 24.146], [5.777, 3.162, 15.615], [5.052, 10.367, 17.505], [9.024, 9.843, 18.421], [7.241, 0.533, 25.527], [3.771, 3.27, 20.471], [7.237, 9.779, 23.94], [10.099, 4.172, 17.184], [5.542, 3.406, 22.305], [2.031, 3.351, 22.333], [5.489, 6.94, 25.958], [8.8, 2.278, 20.436], [3.741, 0.532, 25.526], [5.484, 8.974, 15.656], [7.224, 9.952, 21.724], [3.536, 4.772, 21.777], [1.99, 8.371, 24.423], [8.99, 3.124, 24.442], [8.988, 4.498, 25.912], [1.991, 1.683, 25.962], [7.348, 6.501, 17.533], [5.49, 8.37, 24.422], [0.217, 10.36, 21.89], [2.205, 1.895, 20.127], [3.372, 9.717, 18.527], [7.217, 4.82, 21.884], [5.491, 2.213, 20.545], [3.906, 9.966, 21.771], [7.239, 5.79, 25.537], [3.739, 5.79, 25.536], [8.822, 0.676, 21.853], [8.989, 6.939, 25.958], [5.488, 9.744, 25.89], [5.551, 8.549, 22.251], [1.988, 4.498, 25.911], [5.491, 3.122, 24.443], [0.102, 9.132, 20.302], [5.153, 2.407, 18.377], [7.162, 0.94, 19.961], [0.239, 5.789, 25.536], [5.306, 5.881, 22.055], [3.738, 4.53, 23.957], [0.24, 0.533, 25.526], [7.112, 3.511, 20.343], [4.103, 7.981, 17.209], [3.851, 6.05, 20.057], [0.239, 4.531, 23.956], [5.489, 4.498, 25.911], [7.24, 4.532, 23.956], [7.503, 4.467, 17.496], [0.24, 2.008, 24.147], [8.992, 9.743, 25.891], [1.988, 6.939, 25.956], [9.223, 2.105, 18.49], [3.74, 7.254, 24.141], [0.239, 7.253, 24.139], [8.99, 8.369, 24.423], [1.675, 8.486, 22.295], [2.168, 0.516, 21.791], [1.992, 3.122, 24.442], [8.991, 1.682, 25.964], [7.239, 7.253, 24.14], [7.242, 2.008, 24.148], [5.595, 0.643, 22.017], [3.977, 8.666, 20.187], [0.254, 4.254, 21.844], [5.493, 1.683, 25.965], [1.991, 9.745, 25.891], [1.637, 5.81, 21.762], [9.205, 8.601, 22.294], [3.735, 9.778, 23.938], [7.202, 9.26, 14.655], [0.169, 5.298, 12.926], [8.877, 3.398, 22.323], [8.452, 2.944, 17.049], [1.553, 3.674, 19.311], [10.458, 8.421, 18.33], [6.485, 6.404, 15.742], [0.837, 1.417, 14.884], [7.206, 1.242, 17.097], [2.004, 0.651, 18.627], [5.551, 7.212, 20.632], [3.642, 5.473, 14.776], [4.555, 0.65, 12.995], [3.194, 1.797, 13.67], [5.722, 4.746, 13.335], [7.29, 6.514, 20.79], [0.27, 1.852, 20.913], [1.025, 8.673, 14.833], [9.271, 6.936, 17.843], [5.807, 6.73, 18.759], [6.948, 8.612, 17.224], [1.763, 3.829, 14.688], [0.229, 7.337, 21.52], [0.432, 4.939, 18.591], [1.932, 5.838, 17.742], [3.727, 6.339, 18.074], [4.996, 1.779, 16.691], [7.246, 10.151, 18.307], [4.569, 5.055, 17.152], [2.006, 5.405, 13.549], [1.293, 6.849, 14.739], [0.312, 6.766, 19.692], [9.716, 4.275, 20.05], [9.544, 5.967, 22.056], [9.028, 2.755, 15.281], [5.317, 5.003, 15.166], [4.042, 0.692, 20.082], [1.802, 8.453, 18.31], [10.199, 2.706, 12.865], [4.849, 7.88, 14.151], [10.49, 8.88, 16.443], [4.515, 1.455, 11.276]]}, "structure_after_r2SCAN": {"cell_angstrom": [10.5, 10.5, 31.0], "elements": "Si O O O O Si O Si O O O O O O O O Si O O O O Si Si O Si Si Si Si O O O O O O O O O Si O O O Si Si O O O Si O Si Si Si Si O O Si O O O O O O O Si Si O O Si Si O Si O O O O O O O Hf O O O O O O Hf Hf Hf Hf Hf Hf Hf O O Hf Hf Hf Hf Hf Hf Hf Hf Hf Hf O O O O O Hf O O O Hf O O Hf O O O O O O O O O O O O O Hf O O Hf O O O O O Hf O O O O O O O O Nb O Nb O O O O Nb O Nb O O O O Nb O O O O Nb Nb O Nb Nb Nb O Nb O O O O O Nb O O O O O O", "tags": "000001100110010111111111100010001000000110111110011101001001010011111110221112121112121112222121111112212212211121221112221222122211222211122112111111111111111111111111111111111111111111", "positions_angstrom": [[9.438, 1.567, 7.171], [3.667, 6.087, 7.33], [10.252, 8.343, 5.551], [7.912, 2.169, 7.324], [0.241, 3.894, 8.452], [9.96, 9.364, 11.661], [3.774, 3.567, 9.863], [0.986, 3.529, 7.079], [6.335, 0.138, 7.086], [7.01, 5.777, 11.193], [5.808, 1.931, 8.972], [3.45, 8.221, 8.854], [4.907, 9.695, 5.194], [1.473, 2.374, 10.345], [9.073, 8.654, 8.05], [2.527, 4.145, 12.116], [9.826, 1.806, 14.119], [4.925, 0.314, 14.883], [1.455, 5.15, 10.064], [3.079, 2.041, 16.107], [2.892, 6.812, 12.488], [6.277, 6.998, 10.475], [5.03, 2.577, 10.226], [2.51, 9.395, 15.247], [10.395, 5.038, 9.501], [6.342, 1.71, 7.441], [2.511, 9.424, 8.264], [1.383, 8.343, 5.754], [0.398, 9.086, 12.962], [2.467, 2.821, 7.201], [5.47, 8.047, 7.134], [5.261, 2.635, 6.625], [8.098, 4.129, 12.824], [9.355, 0.16, 6.39], [1.267, 4.969, 6.405], [10.402, 2.577, 6.315], [9.43, 6.233, 8.791], [3.481, 10.419, 5.606], [10.253, 1.352, 8.565], [1.841, 10.39, 9.356], [5.379, 6.446, 9.25], [2.72, 5.62, 6.084], [2.135, 2.228, 14.765], [9.544, 4.333, 10.691], [6.144, 3.322, 11.133], [5.299, 7.741, 11.514], [2.299, 3.79, 10.552], [7.583, 8.795, 5.805], [6.082, 9.27, 6.27], [6.724, 4.478, 12.073], [4.108, 7.857, 12.614], [9.002, 7.72, 9.338], [2.229, 6.995, 5.32], [10.391, 0.29, 10.997], [9.071, 9.065, 6.461], [2.196, 9.582, 5.035], [8.864, 0.548, 13.926], [1.453, 8.596, 7.36], [3.56, 4.339, 5.418], [7.476, 7.873, 9.857], [3.37, 10.364, 7.246], [10.029, 8.203, 10.506], [4.518, 7.212, 8.143], [3.714, 2.834, 6.104], [8.402, 9.355, 12.133], [6.624, 8.978, 19.838], [7.651, 10.124, 13.351], [9.623, 4.104, 12.292], [3.66, 9.46, 12.452], [0.739, 1.014, 9.815], [6.389, 0.462, 12.73], [3.457, 1.497, 5.174], [0.126, 9.772, 23.77], [3.63, 1.998, 23.978], [5.707, 3.139, 15.466], [4.969, 10.327, 17.37], [8.91, 9.823, 18.285], [7.128, 0.526, 25.359], [3.671, 3.258, 20.302], [7.124, 9.772, 23.772], [9.982, 4.138, 17.063], [5.427, 3.405, 22.137], [1.924, 3.337, 22.168], [5.376, 6.933, 25.79], [8.689, 2.258, 20.275], [3.628, 0.525, 25.357], [5.4, 8.914, 15.547], [7.117, 9.941, 21.572], [3.436, 4.757, 21.613], [1.877, 8.364, 24.254], [8.877, 3.117, 24.274], [8.875, 4.491, 25.743], [1.878, 1.676, 25.794], [7.257, 6.496, 17.432], [5.377, 8.363, 24.254], [0.106, 10.366, 21.733], [2.087, 1.894, 19.967], [3.256, 9.712, 18.363], [7.122, 4.801, 21.711], [5.376, 2.192, 20.377], [3.798, 9.96, 21.599], [7.126, 5.783, 25.369], [3.626, 5.783, 25.368], [8.704, 0.67, 21.706], [8.876, 6.932, 25.789], [5.375, 9.737, 25.721], [5.437, 8.54, 22.097], [1.875, 4.491, 25.743], [5.378, 3.115, 24.275], [-0.022, 9.124, 20.158], [5.06, 2.357, 18.214], [7.054, 0.914, 19.806], [0.126, 5.782, 25.367], [5.21, 5.88, 21.91], [3.625, 4.523, 23.789], [0.128, 0.526, 25.357], [6.998, 3.485, 20.184], [3.985, 7.941, 17.082], [3.745, 6.049, 19.929], [0.126, 4.524, 23.788], [5.376, 4.491, 25.743], [7.127, 4.525, 23.788], [7.388, 4.464, 17.316], [0.127, 2.001, 23.979], [8.88, 9.736, 25.722], [1.876, 6.932, 25.788], [9.085, 2.077, 18.331], [3.627, 7.246, 23.972], [0.126, 7.246, 23.971], [8.877, 8.362, 24.254], [1.555, 8.486, 22.136], [2.06, 0.508, 21.626], [1.879, 3.115, 24.274], [8.878, 1.675, 25.796], [7.126, 7.246, 23.971], [7.129, 2.001, 23.98], [5.482, 0.634, 21.856], [3.86, 8.654, 20.025], [0.154, 4.255, 21.66], [5.38, 1.675, 25.796], [1.878, 9.738, 25.723], [1.534, 5.808, 21.614], [9.084, 8.594, 22.131], [3.622, 9.771, 23.769], [7.089, 9.185, 14.519], [0.09, 5.246, 12.897], [8.777, 3.388, 22.158], [8.323, 2.924, 16.892], [1.414, 3.72, 19.271], [10.354, 8.409, 18.194], [6.375, 6.442, 15.662], [0.748, 1.332, 14.781], [7.099, 1.212, 16.917], [1.888, 0.654, 18.465], [5.442, 7.198, 20.48], [3.555, 5.392, 14.706], [4.466, 0.575, 12.873], [3.09, 1.713, 13.548], [5.691, 4.824, 13.264], [7.188, 6.475, 20.594], [0.155, 1.833, 20.746], [0.984, 8.675, 14.771], [9.202, 6.89, 17.699], [5.682, 6.734, 18.61], [6.865, 8.588, 17.109], [1.666, 3.757, 14.603], [0.116, 7.336, 21.375], [0.292, 4.949, 18.45], [1.824, 5.808, 17.616], [3.615, 6.305, 17.938], [4.918, 1.74, 16.518], [7.138, 10.149, 18.162], [4.483, 5.005, 17.064], [1.93, 5.361, 13.49], [1.264, 6.856, 14.671], [0.199, 6.757, 19.561], [9.563, 4.268, 19.883], [9.432, 5.956, 21.9], [8.968, 2.726, 15.159], [5.249, 4.999, 15.083], [3.924, 0.675, 19.915], [1.693, 8.432, 18.186], [10.136, 2.635, 12.767], [4.702, 7.801, 14.104], [10.382, 8.888, 16.326], [4.415, 1.396, 11.171]]}, "run_times": ["melt and quench of 2 cells with the learned potential PET-MAD, 64 runs (186 atoms): 3,165 to 6,610 s each on 4 vCPUs (AMD EPYC, Intel Xeon).", "r²SCAN relaxation, 128 runs (186 atoms): 113 to 1,153 s each on 16 vCPUs (AMD EPYC, Intel Xeon).", "HSE06 single point, 4 runs (186 atoms): 591 to 1,228 s each on 16 vCPUs (AMD EPYC, Intel Xeon)."]}